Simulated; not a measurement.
{"formula": "Zn3Mn3O8", "space_group": "C2/m", "property": "surface energy and band edges", "of": {"face": "(2 0 -1)", "termination": "half a plane of Zn, with Zn at 0.72 Å and O at 1.23 Å beneath it as cut"}, "method": {"name": "r²SCAN on a slab, with HSE06 for the band edges that are marked so", "program": "dft", "known_error": "Magnets with a gap are untested, and on ten faces of other crystals ionisation energies were on average 0.8 eV too low in r²SCAN and 0.4 eV off in HSE06, and up to 1.7 and 1.1 too low."}, "notes": ["The slab was started in the crystal's magnetic order, and no other was tried at the face.", "The moments are sizes, for each element's outermost atoms, however deep those lie. Each is within a sphere whose radius is about 0.4 of its atom's shortest bond, so a change in that bond at the face changes the value by that alone.", "The cut leaves half of one plane on each side, and a face that ends in a whole plane can have very different values.", "The cut breaks 16.4 Zn–O (1.95 to 2.11 Å) bonds per nm², for the two new faces together.", "The slab's atoms weren't shaken in DFT, so any distortion that orders the orbitals at the face may have been missed. In our tests with a U on six faces whose ions have a choice of orbitals, shaking lowered two surface energies, by 12 and 23%.", "The slab is bare and stoichiometric. A learned potential (PET-OMat) chose its cut and starting positions, from which r²SCAN relaxed it, with its middle held. A reconstruction may have been missed.", "The remaining notes are on the crystal's structure and ground state.", "r²SCAN can choose the wrong magnetic order, or give one to a crystal that really has none."], "caution": "Some of these results are doubtful; see the notes after them.", "structure": {"cell": {"a": 10.101, "b": 5.961, "c": 6.005, "beta": 125.58}, "sites": [["Zn", "2a", 0, 0, 0], ["Zn", "4i", 0.3751, 0, 0.6012], ["Mn", "2c", 0, 0, 0.5], ["Mn", "4e", 0.25, 0.25, 0], ["O", "4i", 0.231, 0, 0.7173], ["O", "4i", 0.2466, 0, 0.1988], ["O", "8j", 0.0142, 0.2257, 0.7437]], "relaxed_in": "r²SCAN", "starting_structure": "a guess, made by putting other elements into another crystal's structure, and relaxing or resizing it with learned potentials", "slab": {"atoms": 140, "thickness_A": 24.1, "surface_cell": {"a": 5.93, "b": 10.31, "gamma": 90.3}}}, "values": {"surface_energy_J_per_m2": 1.26, "ionisation_energy_eV": 3.45, "electron_affinity_eV": 3.35, "ionisation_energy_hse06_eV": 4.54, "electron_affinity_hse06_eV": 3.05, "gap_at_face_eV": 0.11, "tensile_surface_stress_averaged_over_directions_N_per_m": -0.4, "outer_atoms_move_out_from_slab_middle_A": {"Zn": -0.13}, "moment_within_spheres_of_topmost_atoms_μB": {"Mn": {"least": 2.54, "greatest": 3.29}}, "their_moment_within_spheres_in_the_crystal_μB": {"Mn": {"least": 2.6, "greatest": 3.28}}}, "ground_state": {"method": "r²SCAN", "program": "dft", "energy_above_hull_meV_per_atom": 18, "magnetic_order": "ferromagnetic", "kind_of_order_is_decided_in_this_method": false}, "notes_on_the_results": {"notes": ["In r²SCAN+U (U = 1.7 eV on Mn) the crystal has a gap of 0.25 eV. Here it's relaxed and cut without the U, which our slabs keep only for closed shells, or for magnets with a clear gap. The slab's d or f electrons may still have settled in other orbitals than the crystal's, which isn't checked directly.", "Another cut of this face gives 1.22 J/m², as the mean of its two sides.", "The remaining notes are on the crystal's structure and ground state.", "The magnetic order is undecided, since the lowest states are too close to rank with confidence.", "The gap depends on the order: in r²SCAN and on the same k-points, another state, with opposed spins and no net moment, has a gap that is 0.31 eV wider.", "Without a U, the gap in r²SCAN of a compound with moments on an open d shell can be several times too narrow."]}, "run_times": {"this_property": ["The learned potential PET-OMat, first guess at the structure, which DFT may not use (14 atoms): 9 s on 4 vCPUs (AMD EPYC).", "The learned potential PET-OMat, screening and relaxations of candidate slabs, 3 runs (at most 96 atoms): from 2.6 min (1 face) to 5.0 min (12 faces) on 16 vCPUs (Intel Xeon), summing to 11 min.", "r²SCAN single point, 35 runs (spin-polarised): from 10 s (14 atoms, 175 k-points) to 22 min (70 atoms, 100 k-points, cell with vacuum) on 16 vCPUs (Intel Xeon), summing to 2.8 h.", "r²SCAN single point (140 atoms, 49 k-points, spin-polarised, cell with vacuum): 39 min on 32 vCPUs (Intel Xeon).", "r²SCAN relaxation in a fixed cell, 14 runs (spin-polarised, cell with vacuum): from 81 s (42 atoms, 16 k-points, 7 steps) to 26 min (70 atoms, 49 k-points, 11 steps) on 16 vCPUs (Intel Xeon), summing to 91 min.", "HSE06 single point with band energies (14 atoms, 48 k-points, bands at 2 k-points, spin-polarised): 42 s on 16 vCPUs (Intel Xeon).", "r²SCAN single point with band energies, 2 runs (14 atoms, bands at 1 k-point, spin-polarised): 15 s (48 k-points) and 28 s (5×5×5 k-mesh) on 4 vCPUs (Intel Xeon).", "r²SCAN single point with band energies, 5 runs (spin-polarised, cell with vacuum): from 7.8 min (70 atoms, 25 k-points, bands at 38 k-points) to 14 min (140 atoms, 16 k-points, bands at 20 k-points) on 16 vCPUs (Intel Xeon), summing to 59 min.", "HSE06 single point, 6 runs (spin-polarised, cell with vacuum): from 3.9 min (42 atoms, 9 k-points) to 22 min (84 atoms, 6 k-points) on 16 vCPUs (Intel Xeon), summing to 70 min.", "Together these used 126 vCPU-hours.", "These runs were for 6 cuts of its faces together."]}}